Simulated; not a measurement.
{"formula": "Sc4Ti3O12", "space_group": "P1", "property": "electronic permittivity and Born charges", "method": {"name": "HSE06 perturbation theory, with the ions held, on the structure from r²SCAN", "program": "dft", "known_error": "In our tests of HSE06 on 19 crystals without moments, the electronic permittivity was typically 2% from the measured one, and at worst 35% too low."}, "notes": ["Those differ slightly, which adds to the error of any difference between the runs, and can by itself fail a check.", "The indices and the reflectance, at normal incidence, hold well below the gap and above the vibrations, and the polarisability is by Clausius and Mossotti's relation. A single permittivity is a mean over directions, and the single index and the reflectance follow from the mean electronic permittivity. The principal indices are listed lowest first, and the birefringence is their spread.", "Tensors have x along a and y in the plane of a and b, and a Born tensor is that of the atom at its site's listed position, with a row for each direction of the field. An element's sites are numbered in the structure's order.", "The structure's stability wasn't tested in HSE06.", "The remaining notes are on the crystal's structure and ground state.", "In a wide-gap oxide of Ti, V, Nb, Ta, Mo or W, the gap in r²SCAN is typically 0 to 15% below the measured edge of absorption, by our tests."], "caution": "Some of these results are doubtful; see the notes after them.", "values": {"electronic_permittivity": 4.85, "refractive_index": 2.2, "principal_refractive_indices": [2.17, 2.199, 2.24], "birefringence": 0.07, "reflectance_below_the_gap": 0.141, "electronic_polarisability_Å3_per_formula_unit": 27.3, "electronic_permittivity_tensor": [[4.91, 0.07, -0.06], [0.07, 4.89, -0.09], [-0.06, -0.09, 4.76]], "born_charges_e": [{"site": "Sc1", "mean": 3.88, "tensor": [[3.62, 0.09, 0.11], [-0.4, 3.67, -0.15], [0.23, -0.34, 4.35]]}, {"site": "Sc2", "mean": 3.93, "tensor": [[3.62, -0.1, -0.32], [-0.25, 4.2, 0.19], [-0.16, 0.22, 3.96]]}, {"site": "Sc3", "mean": 3.88, "tensor": [[3.6, 0.25, -0.36], [0.68, 3.9, 0.17], [-0.24, 0, 4.13]]}, {"site": "Sc4", "mean": 3.84, "tensor": [[4.0, 0.17, -0.04], [-0.37, 4.03, 0.04], [0.01, 0.19, 3.48]]}, {"site": "Ti1", "mean": 5.08, "tensor": [[5.38, 0.65, -0.14], [0.73, 5.34, -0.15], [0.06, -0.43, 4.52]]}, {"site": "Ti2", "mean": 5.73, "tensor": [[6.2, -0.67, -0.58], [-0.39, 5.73, -0.81], [-0.74, -0.15, 5.26]]}, {"site": "Ti3", "mean": 5.13, "tensor": [[5.28, 0.31, 0.56], [0.56, 4.89, -0.27], [0.18, -0.34, 5.23]]}, {"site": "O1", "mean": -2.69, "tensor": [[-3.87, -1.01, -0.28], [-1.13, -2.03, -0.04], [-0.34, -0.12, -2.16]]}, {"site": "O2", "mean": -2.6, "tensor": [[-2.03, 0.18, -0.17], [0.24, -3.15, 0.73], [-0.07, 0.86, -2.62]]}, {"site": "O3", "mean": -2.61, "tensor": [[-1.88, 0.43, -0.32], [0.42, -3.05, 0.49], [-0.29, 0.48, -2.9]]}, {"site": "O4", "mean": -2.64, "tensor": [[-2.27, 0.24, 0.11], [0.42, -3.53, -0.98], [0.18, -1.02, -2.13]]}, {"site": "O5", "mean": -2.6, "tensor": [[-2.98, -0.04, -0.01], [-0.16, -2.89, -0.8], [0.05, -0.9, -1.93]]}, {"site": "O6", "mean": -2.64, "tensor": [[-2.06, 0.24, -0.46], [0.18, -2.49, 0.43], [-0.35, 0.43, -3.36]]}, {"site": "O7", "mean": -2.56, "tensor": [[-2.69, -0.07, -0.22], [0.04, -2.82, -0.27], [0.01, -0.06, -2.16]]}, {"site": "O8", "mean": -2.6, "tensor": [[-3.27, -0.34, 0.19], [-0.27, -2.43, 0.07], [0.12, -0.1, -2.12]]}, {"site": "O9", "mean": -2.71, "tensor": [[-2.63, 0.2, 0.32], [0.17, -2.38, 0.61], [0.09, 0.38, -3.11]]}, {"site": "O10", "mean": -2.6, "tensor": [[-2.09, -0.28, 0.51], [-0.31, -2.5, 0.59], [0.42, 0.59, -3.2]]}, {"site": "O11", "mean": -2.57, "tensor": [[-2.32, -0.24, 0.24], [-0.22, -2.53, -0.06], [0.1, 0.23, -2.85]]}, {"site": "O12", "mean": -2.65, "tensor": [[-3.61, 0.01, 0.85], [0.07, -1.95, 0.2], [0.72, 0.07, -2.39]]}]}, "structure": {"cell": {"a": 5.9, "b": 5.964, "c": 6.047, "alpha": 99.46, "beta": 99.46, "gamma": 99.23}, "sites": [["Sc", "1a", 0, 0, 0], ["Sc", "1a", 0.0885, 0.5581, 0.2518], ["Sc", "1a", 0.5379, 0.2988, 0.193], ["Sc", "1a", 0.6964, 0.826, 0.4801], ["Ti", "1a", 0.237, 0.0824, 0.5354], ["Ti", "1a", 0.3799, 0.6953, 0.8724], ["Ti", "1a", 0.7577, 0.3969, 0.7302], ["O", "1a", 0.0671, 0.5955, 0.8984], ["O", "1a", 0.2057, 0.261, 0.2992], ["O", "1a", 0.3012, 0.7737, 0.5581], ["O", "1a", 0.3524, 0.9964, 0.9846], ["O", "1a", 0.4299, 0.3697, 0.7609], ["O", "1a", 0.4641, 0.6295, 0.1807], ["O", "1a", 0.5731, 0.126, 0.4758], ["O", "1a", 0.7016, 0.7491, 0.8108], ["O", "1a", 0.8083, 0.2817, 0.022], ["O", "1a", 0.8169, 0.5037, 0.4577], ["O", "1a", 0.9669, 0.8691, 0.286], ["O", "1a", 0.987, 0.1101, 0.6848]], "relaxed_in": "r²SCAN", "starting_structure": "a calculated one from the Alexandria database"}, "ground_state": {"method": "r²SCAN", "program": "dft", "energy_above_hull_meV_per_atom": 16, "magnetic_order": "none"}, "notes_on_the_results": {"notes": ["The field's k-mesh was a little too coarse. So HSE06's response is corrected by two thirds of the change that r²SCAN shows from that mesh to a converged one, since HSE06's electronic permittivity changed by about that share in our tests. Uncorrected, the mean electronic permittivity is 4.82."]}, "run_times": {"this_property": ["HSE06 single point (19 atoms, 18 k-points): 18 s on 16 vCPUs (AMD EPYC).", "HSE06 DFPT permittivity and Born charges with their ground state (19 atoms, 18 k-points): 8.0 min on 16 vCPUs (AMD EPYC).", "r²SCAN DFPT permittivity and Born charges with their ground state (19 atoms, 18 k-points): 67 s on 16 vCPUs (AMD EPYC).", "r²SCAN DFPT permittivity and Born charges with their ground state (19 atoms, 48 k-points, further k-points of its own for the field's response): 22 s on 16 vCPUs (AMD EPYC).", "Together these used 2.6 vCPU-hours."]}}